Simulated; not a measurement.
{"material": "amorphous Si₇₈B₂₂ oxynitride with 70% N", "nominal_atomic_percent": {"B": 9.17, "N": 40.83, "O": 17.5, "Si": 32.5}, "how_its_cells_were_made": "The learned potential PET-MAD-S 1.6 cooled 6 melts of about 101 atoms (starting temperature 3900 to 4300 K) at 110 to 120 K/ps, with its pressure corrected to DFT's, to 45% of their starting temperature, and then to 300 K in a few ps. VASP, in r²SCAN+rVV10 without spin, then relaxed each glass's atoms and volume at 0 K. Springs kept the hot anions from pairing. So fast a quench leaves more disorder than a real glass has, and the composition may really crystallise or unmix.", "cells": 6, "density": {"method": "The volume that VASP's r²SCAN+rVV10 gave after the learned potential's quench.", "known_error": "It was 4% from the measured density (root mean square) in 45 oxide glasses and dense films.", "g_per_cm3": 2.76}, "thermal_conductivity": {"method": "Calculated by the harmonic theory of Allen and Feldman, in r²SCAN+rVV10 without spin, by our plane-wave PAW DFT code. That relaxed each cell's atoms again at its volume, to 0.003 eV/Å, and found its force constants by perturbation theory, at 500 eV and Γ. They were interpolated to 4×4×4 wavevectors, with the long-ranged forces of the Born charges. A mode's diffusivity sums its couplings to the others by the heat flux, and we gave that sum's delta function a Gaussian's standard deviation of 1.9 to 2 meV, which is four spacings of the lower half of the modes. The modes have Bose–Einstein statistics, and the structure is frozen at every temperature. Anharmonicity, the long free paths of sound waves, any electrons' heat and a film's interfaces are left out.", "known_error": "It usually reads low, and it failed its check on films. For about 55 bulk oxide glasses at room temperature, it gave a median 0.8 of the measured value, and 0.65 to 1.1 for eight in ten. About a quarter of those were measured as diffusivities, which we multiplied by our own heat capacities. For 19 oxide and nitride films the median was 0.8 too, but that range was 0.5 to 1.6, and it predicted the changes between one laboratory's films no better than assuming none. In–Zn and In–Ga–Zn oxides read 0.45 to 0.75, and no oxide of Hf or Zr could be checked. Other temperatures are nearly unchecked, and the cold values can be much lower still, as Si₃N₄'s was at 100 K.", "numerical_tests": "In tests on three to fourteen oxide cells each, other k-points, a higher cutoff or HSE06 moved the value at 300 K by under 2%. Twice the atoms moved Al₂O₃'s by 2%, and SiO₂'s by −1 ± 8%. VASP's force constants, with our own sum, agreed within 3% in two cells.", "cautions": ["Some of these results are doubtful; see the notes after them."], "at_300_k_w_per_m_k": 1.22, "its_standard_error_over_the_cells": 0.03, "by_cell_at_300_k_w_per_m_k": {"1": 1.18, "2": 1.27, "3": 1.2, "4": 1.24, "5": 1.1, "6": 1.31}, "thermal_diffusivity_at_300_k_mm2_per_s": 0.614, "by_temperature_w_per_m_k": {"100 K": 0.451, "150 K": 0.721, "200 K": 0.932, "250 K": 1.09, "300 K": 1.22, "400 K": 1.39, "500 K": 1.49, "600 K": 1.56}, "notes_on_the_results": {"cautions": ["In cells 2, 3, 4, 5 and 6, halving or doubling the Gaussian changes the value at 100 K by 11 to 15%."]}}, "minimum_thermal_conductivity": {"method": "Cahill and Pohl's formula, for comparison, with the speeds of sound from Voigt's averages of VASP's r²SCAN+rVV10 elastic constants. For those a learned potential proposed how the ions follow a strain.", "known_error": "For about 75 oxides and nitrides, the value at 300 K was a median 1.0 times the measured one, and 0.7 to 1.6 for eight in ten. Such cells' Young's moduli average about a fifth under the measured ones, so the speeds are probably a tenth low.", "longitudinal_and_transverse_speeds_km_per_s": [9.19, 5.22], "at_300_k_w_per_m_k": 1.5, "at_high_temperature_w_per_m_k": 2.2}, "thermodynamics": {"method": "Our harmonic sums over the same r²SCAN+rVV10 modes of our DFT code, at constant volume.", "known_error": "They weren't checked against measurements. They leave out anharmonicity, expansion, the glass transition and the configurational entropy.", "heat_capacity_j_per_g_k": {"100 K": 0.181, "150 K": 0.334, "200 K": 0.478, "250 K": 0.606, "300 K": 0.716, "400 K": 0.887, "500 K": 1.0, "600 K": 1.08}, "vibrational_entropy_at_300_k_j_per_k_and_mole_of_atoms": 10.2, "zero_point_energy_mev_per_atom": 116.0}, "vibrations": {"method": "Our sums over the same harmonic r²SCAN+rVV10 modes and Allen–Feldman diffusivities of our DFT code, with the cells pooled. A participation ratio is 1 where all atoms share a mode's energy equally.", "known_error": "They weren't checked against measurements. In four cells of various glasses, VASP's wavenumbers agreed within about 5 cm⁻¹ (root mean square). So small a cell describes the lowest band poorly, and overstates a localised mode's participation ratio.", "columns": ["per cent of the modes", "their mean diffusivity in mm²/s", "per cent of the conductivity at 300 K", "their mean participation ratio at Γ", "per cent of the infrared intensity at Γ, by the Born charges of every cell"], "by_wavenumber_per_cm": {"0 to 100": [1.3, 1.941, 7.8, 0.19, 0.0], "100 to 200": [7.6, 0.921, 20.4, 0.44, 0.3], "200 to 300": [10.8, 0.759, 22.2, 0.46, 1.0], "300 to 400": [12.2, 0.659, 19.4, 0.47, 2.7], "400 to 500": [11.2, 0.536, 12.7, 0.46, 5.5], "500 to 600": [7.9, 0.452, 6.3, 0.45, 4.2], "600 to 700": [9.0, 0.356, 4.6, 0.36, 5.5], "700 to 800": [8.4, 0.277, 2.7, 0.33, 11.2], "800 to 900": [7.6, 0.211, 1.4, 0.25, 15.5], "900 to 1000": [7.6, 0.21, 1.1, 0.2, 17.9], "1000 to 1100": [6.6, 0.23, 0.8, 0.19, 13.9], "1100 to 1200": [4.0, 0.23, 0.4, 0.13, 8.8], "1200 to 1300": [2.9, 0.209, 0.2, 0.09, 6.6], "1300 to 1400": [2.1, 0.159, 0.1, 0.05, 5.0], "1400 to 1500": [0.6, 0.095, 0.0, 0.04, 1.5], "1500 to 1600": [0.1, 0.045, 0.0, 0.02, 0.3]}}, "dielectric_response": {"method": "Perturbation theory in r²SCAN+rVV10 by our DFT code, on a shifted 2×2×2 mesh, with the ions' part from the harmonic modes at Γ. One soft mode can dominate that part in a cell, so these are medians over every cell.", "known_error": "These weren't themselves checked against measurements. In 356 oxide cells both constants were a median 2% above those of a method in VASP, whose static constant erred by about 25% against measured oxides. That one was 1.6 to 1.8 times too high for five of nine films with much La or Zr, and only 0.4 to 0.6 of the four highest measured constants, those of Nb₂O₅, SrTa₂O₆, LaLuO₃ and a bismuth borate.", "electronic_dielectric_constant": 3.53, "static_dielectric_constant": 7.02, "mean_born_charges_e": {"B": 2.13, "N": -2.27, "O": -1.94, "Si": 3.3}}, "run_times": ["r²SCAN+rVV10 relaxation, perturbation theory with a field and Allen–Feldman sums in our DFT code, 6 runs (98 to 103 atoms): 314 to 567 s each on 16 vCPUs (AMD EPYC)."]}